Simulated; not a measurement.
{"formula": "La4MgAg", "space_group": "P4/mmm", "property": "relaxed structure and formation energy", "method": {"name": "r²SCAN", "program": "dft", "known_error": "On alloys and other crystals with few anions or none in our tests, it missed measured formation enthalpies by 0.05 eV per atom and volumes by 1.5% on average. Its competing phases and elements may have used any of our builds. Put on one zero, their energies agreed within 0.13 meV per atom in nine of ten, but about one magnetic run in fifty ended in another state."}, "notes": ["A learned potential took the relaxation's first steps, and DFT finished it. No distortion of lower symmetry was looked for, except any that an order of spins or orbitals brings, so the crystal may be unstable against one.", "The hull is built from a list of measured and predicted phases of these elements, in the same method. Most of those were relaxed by a learned potential and then loosely by DFT, which in a few left the potential's cell as it was.", "In our tests the cohesive energies of 22 transition metals missed by 0.4 eV per atom on average, and a compound carries its elements' errors in proportion.", "The states at the Fermi level are averaged over about 0.1 eV.", "A label such as La1 counts that element's sites, in the structure's order.", "The formation energy is relative to double hcp La, hcp Mg and fcc Ag.", "Our list of phases has no other structure of this formula, so none was compared.", "r²SCAN can give a metal moments that are too large, or that the real one lacks, and can choose the wrong order."], "caution": "Some of these results are doubtful; see the notes after them.", "values": {"formation_energy_eV_per_atom": -0.128, "energy_above_hull_meV_per_atom": 12, "cohesive_energy_eV_per_atom": 3.51, "band_gap_eV": 0.0, "states_at_fermi_level_per_eV_per_atom": 0.92, "unenhanced_sommerfeld_coefficient_mJ_per_K2_per_mol_of_atoms": 2.17, "density_g_per_cm3": 5.86, "volume_Å3_per_atom": 32.51, "magnetic_order": "ferromagnetic", "kind_of_order_is_decided_in_this_method": false, "net_moment_μB_per_formula_unit": 1.77, "dimensions_of_bonding": 3, "is_polar": false, "nearest_neighbours_Å": {"La–Ag": 3.3, "La–Mg": 3.43}, "neighbours": {"La1": "4 Ag at 3.30 Å and 9 La (1 at 3.67, 4 at 3.76 and 4 at 3.88 Å)", "La2": "4 Mg at 3.43 Å and 8 La (4 at 3.76 and 4 at 3.88 Å)", "Mg": "8 La at 3.43 Å", "Ag": "8 La at 3.30 Å [cube]"}, "shortest_distances_of_other_pairs_Å": {"Mg–Mg": 3.88, "Ag–Ag": 3.88}, "lowest_mixture_of_other_formulas": [{"formula": "La4Mg", "space_group": "I4/mmm", "share_of_atoms": 0.5, "formation_energy_eV_per_atom": -0.065, "structure_is_from": "the Materials Project"}, {"formula": "La2Ag", "space_group": "Pnma", "share_of_atoms": 0.3, "formation_energy_eV_per_atom": -0.181, "structure_is_by_analogy": true}, {"formula": "LaMgAg", "space_group": "P-62m", "share_of_atoms": 0.2, "formation_energy_eV_per_atom": -0.268, "structure_is_from": "the Materials Project"}], "energy_above_that_mixture_meV_per_atom": 12}, "structure": {"cell": {"a": 3.883, "c": 12.933}, "sites": [["La", "2g", 0, 0, 0.358], ["La", "2h", 0.5, 0.5, 0.1592], ["Mg", "1a", 0, 0, 0], ["Ag", "1d", 0.5, 0.5, 0.5]], "relaxed_in": "r²SCAN", "before_relaxation": {"source": "a calculated one from the Alexandria database", "space_group": "P4/mmm", "cell": {"a": 3.882, "c": 12.773}, "sites": [["La", "2g", 0, 0, 0.3561], ["La", "2h", 0.5, 0.5, 0.1605], ["Mg", "1a", 0, 0, 0], ["Ag", "1d", 0.5, 0.5, 0.5]]}}, "notes_on_the_results": {"notes": ["A rougher run with slight opposed spins ended close enough in energy to parallel spins that those may not be the lowest, so the kind of order isn't decided."]}, "run_times": {"relaxation_and_ground_state": ["The learned potential PET-MAD, first guess at the structure, which DFT may not use (6 atoms): 14 s on 4 vCPUs (AMD EPYC).", "r²SCAN single point, 16 runs: from 11 s (6 atoms, 256 k-points, light settings) to 86 s (12 atoms, 147 k-points, spin-polarised, light settings) on 4 vCPUs (AMD EPYC), summing to 12 min.", "r²SCAN single point, 7 runs (12 atoms, spin-polarised): from 20 s (147 k-points, light settings) to 39 s (128 k-points, light settings) on 16 vCPUs (AMD EPYC), summing to 3.2 min.", "r²SCAN relaxation, 3 runs (6 atoms, spin-polarised): from 11 s (196 k-points, 2 steps) to 43 s (486 k-points, 5 steps) on 16 vCPUs (AMD EPYC), summing to 72 s.", "r²SCAN single point with band energies (6 atoms, 484 k-points, bands at 126 k-points, spin-polarised): 16 s on 16 vCPUs (AMD EPYC).", "Together these used 2.0 vCPU-hours."]}}